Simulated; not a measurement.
{"formula": "Rb2NpPuO6", "space_group": "Fm-3m", "property": "altermagnetism and spin splitting", "method": {"name": "r²SCAN+U (U = 1 eV on Np and 1 eV on Pu)", "program": "dft", "known_error": "Its classing of a given order agreed with a second analysis for all 137 antiferromagnets in our tests, so it is as sure as the calculated order and structure."}, "notes": ["These values belong to the calculated collinear order, which may well not be the real one, and another order would have others.", "The values leave out spin–orbit coupling.", "The remaining notes are on the crystal's structure and ground state.", "The moments on neptunium and plutonium are the spins alone, without the orbital moment, which opposes the spin and is usually as large or larger. The real moments on neptunium and plutonium, and their order, may be quite different, or they may vanish.", "With spin–orbit coupling a gap in r²SCAN+U is usually too narrow, so it needn't be nearer the real one than the gap without.", "r²SCAN+U can choose the wrong magnetic order, or give one to a crystal that really has none."], "caution": "The crystal's structure or ground state is in some doubt; see the notes after the results.", "structure": {"cell": {"a": 8.64}, "sites": [["Rb", "8c", 0.25, 0.25, 0.25], ["Np", "4a", 0, 0, 0], ["Pu", "4b", 0.5, 0.5, 0.5], ["O", "24e", 0.2408, 0, 0]], "relaxed_in": "r²SCAN+U (U = 1 eV on Np and 1 eV on Pu)", "starting_structure": "a calculated one from the Alexandria database"}, "values": {"is_altermagnet": false, "largest_spin_moment_within_a_sphere_μB": 3.53}, "ground_state": {"method": "r²SCAN+U", "program": "dft", "energy_above_hull_meV_per_atom": 64, "magnetic_order": "antiferromagnetic", "kind_of_order_is_decided_in_this_method": false}, "notes_on_the_results": {"notes": ["In the calculated order, spins are opposed in 1/3 of the Np–Pu pairs at 4.32 Å and in 2/3 of the Np–Np pairs at 6.11 Å. The real crystal's pattern can be another.", "It isn't an altermagnet, since a translation takes one spin's atoms to the other's, which makes the two spins' bands the same at every k-point. None of the orders that were searched is one.", "The remaining notes are on the crystal's structure and ground state.", "The magnetic order is undecided, since the lowest states are too close to rank with confidence.", "The gap depends on the order: in r²SCAN+U and on the same k-points, another state, with a net moment of 5.0 μB per formula unit, has a gap that is 0.15 eV narrower.", "An order of the f orbitals strains the crystal by up to 0.5% and shifts atoms by up to 0.02 Å, which is averaged out in the structure that is given."]}}